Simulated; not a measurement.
{"film": "amorphous GeSe", "guest": "Tl", "charge": "+1", "method": "Plane-wave PAW DFT in our DFT code, at Γ, in fixed periodic cells with one added atom of the guest. Many starts were proposed by a learned potential, and r²SCAN found every structure here, with a cutoff of 330 eV, coarse grids and a held total spin. Energies are single points at those structures, with a free spin and the program's search for lower electronic states, in r²SCAN, r²SCAN+rVV10 and PBEsol at 570 eV, and in HSE06 and DD-PBE0 at 510 eV. (The cutoffs are smooth, and the program's warnings quote their upper ends, 10% higher.) Another method may prefer another site, spin or path than r²SCAN's. DD-PBE0 is PBE0 with 1/ε∞ of exact exchange, here 0.11. A full shell with a wide gap was tested for a magnetic state only in r²SCAN. There is no spin–orbit coupling, and no thermal or zero-point term. A cell's highest filled and lowest empty Kohn–Sham levels are given where they lie at the guest, shifted for its images, which can put them outside the gap.", "cells": "The film is modelled by 6 periodic cells, with no surface, which were chosen from 10 for a low energy and a wide gap. First a learned NEP potential quenched them from the melt at a median rate of about 0.5 K/ps under 0.3 GPa, and the learned PET-MAD-S 1.6 annealed those. r²SCAN, in an earlier build of our DFT code, then aged each by keeping whichever of over 100 local disturbances lowered it, and r²SCAN+rVV10 relaxed it to zero stress. This record uses 2 of them.", "check_against_measurements": "This film and charge haven't been checked. In the method's main check, which it missed, singly charged ions' barriers in SiO₂ and As₂Se₃ were about a quarter too low. Six looser comparisons were from 56% too low to 31% too high, and four disputed or doubtful measurements were missed by factors of 2 to 9.", "known_errors": "Cells' barriers scatter by a median 21% of their mean. A missed chain leaves a barrier too high, and a missed site too low. Searched twice as hard from another seed, 11 barriers under 2.8 eV moved by a mean of 7% (37% at worst). Higher ones are usually too high: 11 moved by a mean of 12% (39% at worst), mostly downwards. The RPA, at r²SCAN's structures, differed from 113 full shells' barriers by a mean of 4%, and VASP's r²SCAN from 14 barriers by 1%. In cells four times as large, 9 barriers at charge +1 moved by a mean of 1.4%, and 3 other saddles weren't found again. Real films have rarer and deeper traps, and other defects, than a few small cells do.", "film_alone": {"atoms_in_a_cell": {"Ge": 52, "Se": 52}, "density_g_per_cm3": 4.72, "r²SCAN_permittivity_at_Γ_as_a_median_of_three_cells": {"static": 15.19, "optical": 8.98}, "gap_at_Γ_eV": {"r²SCAN": 0.98, "r²SCAN+rVV10": 0.97, "PBEsol": 0.78, "HSE06": 1.33, "DD-PBE0": 1.3}}, "definitions": "A cell's barrier is the highest top on the lowest chain of hops found that takes the guest from its lowest site to a site at least 10 Å away, and counts from the lowest site. The search, in r²SCAN, pulled the guest from the low sites in many directions, ran elastic bands between some of them, converged the saddles that mattered, and relaxed to both sides of each. The other methods were run only at the first site and r²SCAN's one or two highest tops, so they can miss their own highest. It's that atom's own barrier, with no field and no other defect. The charge is the whole cell's, and the barrier has no correction for its images. The film's strain energy is that of its atoms as they stand, with the guest taken away, over the untouched film. Its lasting change compares the last site with the first, each emptied and relaxed. Two of the film's atoms count as bonded up to 0.33 Å over their covalent radii's sum, unless both are Si, Ge, B or P and they share two or more N, O or C neighbours. A bond is listed as broken or made only if their distance also changes by over 0.5 Å, and a metal's contacts with metals, Si or Ge aren't listed.", "this_charge's_mean_energy_over_the_stablest_at_mid-gap_eV": {"r²SCAN": 0.0, "HSE06": 0.0}, "mean_barrier_eV": {"r²SCAN": 1.19, "r²SCAN+rVV10": 1.17, "PBEsol": 0.84, "HSE06": 1.15, "DD-PBE0": 1.11}, "methods_spread_percent_of_r²SCAN's": 29, "methods_agree_on_the_cells'_order": false, "rates": {"about": "log₁₀ of the rate a second of such a move, from each method's mean barrier, with an assumed prefactor of 10¹³ a second, no field, and the film and the charge unchanged. An error of 0.2 eV is 1.5 powers of ten at 400 °C.", "100 °C": {"r²SCAN": -3.1, "r²SCAN+rVV10": -2.8, "PBEsol": 1.7, "HSE06": -2.5, "DD-PBE0": -2.0, "r²SCAN's_slowest_and_fastest_cells": [-3.4, -2.7]}, "400 °C": {"r²SCAN": 4.1, "r²SCAN+rVV10": 4.2, "PBEsol": 6.7, "HSE06": 4.4, "DD-PBE0": 4.7, "r²SCAN's_slowest_and_fastest_cells": [3.9, 4.3]}}, "by_cell": {"cell 1": {"search": "102 pulls and 4 bands met 27 sites and 8 converged saddles, in 4,585 force calls, of which the last 3,699 gained little or nothing.", "barrier_eV": {"r²SCAN": 1.21, "r²SCAN+rVV10": 1.19, "PBEsol": 0.81, "HSE06": 1.18, "DD-PBE0": 1.16}, "r²SCAN": {"lowest_site": {"film's_bonds_changed": "none", "neighbours_Å": "Se 3.16, Se 3.19", "guest's_Bader_charge_e": 0.6, "cell's_moment_μB": 0, "film's_strain_energy_eV": 0.09, "atoms_within_3.6_Å_of_the_guest_xyz": "Se 0.35 3.14 -0.16; Se 2.25 0.11 -2.26; Se 2.66 -0.56 1.86"}, "highest_top": {"distance_from_the_lowest_site_Å": 5.7, "film's_bonds_changed_since_then": "none", "neighbours_Å": "Se 2.84, Se 3.02, Ge 3.21", "guest's_Bader_charge_e": 0.51, "cell's_moment_μB": 0, "film's_strain_energy_eV": 0.62, "atoms_within_3.6_Å_of_the_guest_xyz": "Se -0.27 2.83 0.01; Se -1.69 -1.13 -2.23; Ge -1.11 -2.91 -0.79; Ge -2.97 1.20 0.62; Ge 2.92 1.02 1.15; Se -2.20 -2.14 1.25; Ge 2.94 -1.45 0.62; Ge 1.31 -3.28 -0.02"}, "hops": [{"top_eV": 1.21, "neighbours_at_the_top_Å": "Se 2.84, Se 3.02, Ge 3.21", "next_site_eV": 0.17, "neighbours_there_Å": "Se 3.12, Se 3.21", "guest_moves_Å": 9.0, "film's_largest_move_Å": 0.3}, {"top_eV": 0.55, "neighbours_at_the_top_Å": "Se 3.00, Se 3.12, Ge 3.12, Se 3.14", "next_site_eV": 0.12, "neighbours_there_Å": "Se 3.05, Se 3.21, Se 3.21", "guest_moves_Å": 4.0, "film's_largest_move_Å": 0.4, "lesser_sites_passed": 1}], "film's_bonds_changed_at_the_end": "none", "lasting_change_in_the_film_eV": 0.0}}, "cell 2": {"search": "169 pulls and 11 bands met 60 sites and 18 converged saddles, in 7,534 force calls, of which the last 3,720 gained little or nothing.", "barrier_eV": {"r²SCAN": 1.16, "r²SCAN+rVV10": 1.15, "PBEsol": 0.87, "HSE06": 1.12, "DD-PBE0": 1.06}, "r²SCAN": {"lowest_site": {"film's_bonds_changed": "none", "neighbours_Å": "Se 3.14, Se 3.19, Se 3.22, Se 3.25", "guest's_Bader_charge_e": 0.58, "cell's_moment_μB": 0, "film's_strain_energy_eV": 0.26, "atoms_within_3.6_Å_of_the_guest_xyz": "Se -0.01 -1.68 -2.65; Se -1.97 2.51 0.21; Se 1.64 2.25 1.62; Se 0.57 1.71 -2.70; Ge -0.41 -3.19 0.92"}, "highest_top": {"distance_from_the_lowest_site_Å": 4.6, "film's_bonds_changed_since_then": {"broken": {"Ge–Ge": 1, "Ge–Se": 1}, "made": {"Ge–Se": 2}}, "neighbours_Å": "Se 2.86, Se 2.92, Se 3.15, Ge 3.25", "guest's_Bader_charge_e": 0.52, "cell's_moment_μB": 0, "film's_strain_energy_eV": 0.99, "atoms_within_3.6_Å_of_the_guest_xyz": "Se -0.19 2.61 1.15; Se 1.05 -2.32 -1.42; Se 0.82 1.38 -2.71; Ge -0.83 -0.36 -3.12; Se -0.93 -1.01 3.02; Ge 3.14 1.37 -0.03; Ge -0.94 1.37 3.05; Ge -0.38 -3.45 0.29"}, "hops": [{"top_eV": 1.16, "neighbours_at_the_top_Å": "Se 2.86, Se 2.92, Se 3.15, Ge 3.25", "next_site_eV": 0.76, "neighbours_there_Å": "Se 2.86, Ge 2.90, Se 2.91, Ge 3.06", "guest_moves_Å": 5.4, "film's_largest_move_Å": 1.0, "lesser_sites_passed": 2}, {"top_eV": 1.11, "neighbours_at_the_top_Å": "Ge 2.88, Ge 2.90, Se 2.95, Se 3.16, Se 3.20", "next_site_eV": 0.67, "neighbours_there_Å": "Se 2.94, Se 3.01, Se 3.04, Ge 3.05, Ge 3.12, Se 3.22, Se 3.25", "guest_moves_Å": 4.1, "film's_largest_move_Å": 1.0, "lesser_sites_passed": 1}, {"top_eV": 0.93, "neighbours_at_the_top_Å": "Se 2.86, Se 2.97, Se 3.16", "next_site_eV": 0.89, "neighbours_there_Å": "Se 2.93, Se 2.95, Se 3.06, Se 3.10, Ge 3.23", "guest_moves_Å": 2.7, "film's_largest_move_Å": 0.6}], "film's_bonds_changed_at_the_end": {"broken": {"Ge–Se": 1}}, "lasting_change_in_the_film_eV": 0.0}}}, "run_times": ["further relaxations at one charge, in r²SCAN at the searches' cutoff, in our DFT code, 2 runs (105 atoms): 86 to 91 s each on one H100.", "a stretch of the search for hops, in r²SCAN at the searches' cutoff, in our DFT code, 2 runs (105 atoms): 594 to 982 s each on one H100.", "single points in r²SCAN, with the search for lower states, in our DFT code, 4 runs (104 to 105 atoms): 375 to 1,149 s each on 8 vCPUs (AMD EPYC 9755).", "single points in r²SCAN, then r²SCAN+rVV10, then PBEsol, with the search for lower states, in our DFT code, 5 runs (105 atoms): 544 to 649 s each on 8 vCPUs (AMD EPYC 9755).", "single points in HSE06, then DD-PBE0, with the search for lower states, in our DFT code, 5 runs (105 atoms): 45 to 50 s each on one H100.", "relaxations of the film with the guest taken out, in r²SCAN at the searches' cutoff, in our DFT code, 2 runs (104 atoms): 638 to 686 s each on 4 vCPUs (AMD EPYC 9755)."]}